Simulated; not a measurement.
{"formula": "ZnC4N6", "space_group": "Pnma", "property": "pair of antisites", "of": {"defect": "C and N on each other's sites", "charge": 0}, "method": {"name": "r²SCAN+rVV10 supercell, relaxed in a fixed cell", "program": "dft", "known_error": "It wasn't checked against measurement; in our tests larger cells changed it by up to 0.52 eV, and may change it by more where the two atoms aren't neighbours or leave their sites."}, "notes": ["Two nearby atoms of unlike elements, from among C and N, were exchanged in a supercell of 88 atoms that repeats every 10.8 Å, and all atoms were relaxed in the fixed cell.", "Only the neutral defect was calculated, though in a crystal with a gap a charged one may cost less.", "An element's sites are numbered in the order in which the structure lists them.", "The remaining notes are on the crystal's structure and ground state.", "The gap in r²SCAN+rVV10 is typically 20 to 30% too narrow, by our tests."], "values": {"energy_to_exchange_two_nearby_atoms_eV": 2.06}, "structure": {"cell": {"a": 7.66, "b": 7.6, "c": 11.33}, "sites": [["Zn", "4c", 0.2162, 0.25, 0.1558], ["C", "4c", 0.0641, 0.25, 0.478], ["C", "4c", 0.3625, 0.25, 0.4724], ["C", "8d", 0.2259, 0.1007, 0.7755], ["N", "4c", 0.004, 0.25, 0.0649], ["N", "4c", 0.1613, 0.25, 0.8039], ["N", "4c", 0.2154, 0.25, 0.5259], ["N", "4c", 0.4187, 0.25, 0.0525], ["N", "8d", 0.226, 0.0425, 0.2569]], "relaxed_in": "r²SCAN+rVV10", "starting_structure": "a measured one from the Crystallography Open Database"}, "ground_state": {"method": "r²SCAN+rVV10", "program": "dft", "energy_above_hull_meV_per_atom": 293, "magnetic_order": "none"}, "notes_on_the_results": {"notes": ["The cheapest pair that stays exchanged is C3–N2 (1.28 Å), whose exchange takes 2.06 eV.", "The mean distance to the atoms that were nearest to each site goes from 1.22 to 1.20 Å with N on C3's site (1 C and 1 N) and from 1.28 to 1.29 Å with C on N2's site (1 N and 1 C). The distances that shorten by 0.4 Å or more, to under 3.6 Å, are 1 N–Zn from 4.11 to 3.46 Å, 4 C–N from 3.89 to 3.38 Å, 3 C–C from 3.96 to 3.51 Å, 3 C–N from 4.07 to 3.42 Å, 4 C–N from 3.89 to 3.45 Å, 1 N–N from 3.95 to 3.33 Å and 14 more, which may include new bonds. One N atom moves by 0.6 Å.", "The crystal's gap in r²SCAN+rVV10 is 5.13 eV, and the swap leaves 4.0 electrons in it, about 0.5 eV above the valence band, and 4.0 empty states in it, about 4.5 eV above the valence band.", "A learned potential (PET-OMat) finds the crystal itself ready to distort, which may be its own error, so DFT started from the undistorted crystal. Other minima weren't looked for, and one may be lower. Also relaxed: C2–N1 (1.16 Å), 0.07 eV higher; C3–N5 (1.17 Å), 0.07 eV higher; C1–N4 (1.17 Å), 0.08 eV higher; C2–N3 (1.28 Å), 0.10 eV higher; C1–N3 (1.28 Å), 0.12 eV higher; C3–N3 (3.05 Å), 0.20 eV higher; C1–N2 (3.95 Å), 0.30 eV higher; C2–N2 (3.42 Å), 0.44 eV higher; C3–N1 (3.67 Å), 2.21 eV higher; C2–N4 (3.41 Å), 2.40 eV higher; C1–N1 (3.40 Å), 2.46 eV higher; C1–N5 (3.21 Å), 2.48 eV higher; and 5 more. C1–N2 (3.77 Å) doesn't count, since on relaxing one of the two atoms goes back to its own site, or to another site of its element, or a like atom takes the site that it left. The relaxation kept any symmetry that the pair has, which may be all that stops its atoms from going back."]}, "run_times": {"this_property": ["The learned potential PET-OMat, relaxations of a supercell with an antisite pair (88 atoms, 19 defect positions): 4.9 min on 16 vCPUs (AMD EPYC).", "r²SCAN+rVV10 relaxation in a fixed cell, 20 runs (88 atoms, 4 k-points): from 22 s (6 steps) to 2.2 min (42 steps) on 16 vCPUs, summing to 20 min.", "r²SCAN+rVV10 single point, 46 runs: from 14 s (44 atoms, 32 k-points) to 47 s (88 atoms, 16 k-points) on 16 vCPUs, summing to 20 min.", "r²SCAN+rVV10 single point (44 atoms, 8 k-points): 18 s on 4 vCPUs (AMD EPYC).", "Together these used 12 vCPU-hours.", "Its runs, timed or not, include those on the perfect crystal."]}}